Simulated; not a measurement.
{"formula": "Pd(IO3)2", "space_group": "Pbca", "property": "point defect", "of": {"defect": "interstitial Li"}, "method": {"name": "r²SCAN+rVV10 supercell at one k-point, searched from several starting structures in PBEsol, corrected for its size, and set against HSE06's band edges", "program": "VASP 6.6.1, with our DFT code for the band edges and the permittivity, and pydefect 0.10.1 for the correction"}, "notes": ["Charges from +1 to −1 were calculated, in a supercell of 144 atoms whose images lie 11.9 Å apart. There, at one mean-value k-point, away from Γ, VASP relaxed seven defect structures with PBEsol, and then, with r²SCAN+rVV10, the best at each charge that the defect held. A relaxation stops, often at its first step in the second functional, once it is predicted to gain under 4 meV more in the first or 8 meV in the second, and that gain is counted. One that runs out of steps may have up to 50 meV left. The size correction (after Kumagai and Oba) uses a static permittivity of 8.5 to 9.7 by axis.", "By these energies the crystal can't form from I₂ and O₂ at 1000 K and 1 bar (−1.06 eV for I and −1.10 eV for O), so, of the growths that its competing phases allow, the one that needs the least of those gases is taken, whether or not it is the best. These energies put the crystal 7 meV per atom above its competing phases of other formulas, which is within the functional's error, so it is taken as level with them, which narrows the chemical potentials' range or fixes them. From its element at 0 K, whatever else that would form, it costs 4.20 eV less.", "Only its likeliest places were calculated, so a lower one may have been missed. Only the nearest neighbours are listed, so longer bonds may be left out. In such a compound of Pd, HSE06's gap may be too wide as well as too narrow, and the levels' depths err with it. The edges' error also passes into the formation energies of charged states, and of those with a shallow or localised carrier.", "The remaining notes are on the crystal's structure and ground state.", "In our tests on compounds of Rh, Ir, Pd, Pt or Au with oxygen or a halogen, the gap in r²SCAN+rVV10 was typically 30 to 50% narrower than HSE06's, which may itself be too wide."], "caution": "Some of these results are doubtful; see the notes after them.", "values": {"host_band_gap_eV": 2.85, "stable_charges": [1, 0], "further_charges_may_be_stable": true, "transition_levels": [{"charges": "+1/0", "above_valence_band_eV": 2.11, "below_conduction_band_eV": 0.74, "kind": "electron localised at the defect"}], "formation_energy_with_fermi_level_at_valence_band_top_eV": {"+1": 0.42, "0": 2.53}, "formation_energy_with_fermi_level_in_mid_gap_eV": 1.85, "growth_for_these_energies": {"chemical_potentials_from_elements_at_0_K_eV": {"Li": -4.2}, "in_equilibrium_with": ["the phases into which the crystal would decompose, in its place", "solid I₂O₅ from the Materials Project", "solid PdO from the Materials Project", "solid Pd₂O₃ from OQMD", "solid Li₂Pd(IO₃)₆ (structure by analogy)"]}, "unpaired_electrons": {"+1": 0, "0": 1}, "capture_of_a_carrier": {"charge_before": 0, "captures": "hole", "zero_phonon_line_eV": 2.11, "relaxation_energy_eV": 0.56, "mean_phonon_energy_meV": 71, "huang_rhys_factor": 8.0, "classical_barrier_to_nonradiative_capture_eV": 1.06, "emission_peak_if_radiative_eV": 1.55, "emission_width_at_300_K_eV": 0.5}}, "structure": {"cell": {"a": 5.858, "b": 5.947, "c": 14.876}, "sites": [["Pd", "4a", 0, 0, 0], ["I", "8c", 0.0355, 0.076, 0.3482], ["O", "8c", 0.1178, 0.6764, 0.6054], ["O", "8c", 0.1849, -0.0138, 0.4495], ["O", "8c", 0.2429, 0.7216, 0.2853]], "relaxed_in": "r²SCAN+rVV10", "starting_structure": "a measured one from the Crystallography Open Database"}, "ground_state": {"method": "r²SCAN+rVV10", "program": "our DFT code", "energy_above_hull_meV_per_atom": 7, "magnetic_order": "none"}, "notes_on_the_results": {"notes": ["Aligned by the mean electrostatic potential, HSE06's valence-band top lies 0.93 eV below r²SCAN+rVV10's, and its conduction-band bottom 0.60 eV above r²SCAN+rVV10's, whose gap is 1.33 eV with the supercell's settings. These values leave out spin–orbit coupling, which narrows the ground state's gap by 0.04 eV. Unless it is said below, a deep level stays put while those edges move, so its depth changes by that edge's shift.", "At the level (+1/0) the electron is localised on a single Pd (one with 4 O neighbours). Its energy is taken from the orbital that it fills, in the distorted cell with that orbital empty, since r²SCAN would spread it out, and moves with the conduction-band bottom from r²SCAN to HSE06. It isn't known whether the defect can turn negative, since no starting structure put a second electron into the first one's distortion.", "At a charge of +1, it has 4 O at 1.99 to 2.07 Å. At a charge of 0 the defect has the localised electron. 59% of its orbital is on one Pd, with 6% on one O nearby. The Pd's 4 bonds to O, of 1.99 to 2.03 Å, lengthen by 0.11 Å.", "At a charge of 0 the defect can capture a hole from the valence-band top, which frees 2.11 eV. The atoms then move, by 2.6 amu^½ Å in mass-weighted distance, and give 0.56 eV to phonons, so the emission peaks at 1.55 eV. Of that relaxation, 0.12 eV is the correction for the cell's size, mostly for the ions' polarisation beyond it. The motion and its forces are only those within the cell. By the forces that set off that motion, the phonons' mean energy is 71 meV, and so the Huang–Rhys factor is 8.0. That makes the band 0.47 eV wide at half its height in the cold, and 0.50 eV at 300 K. The two states' parabolas cross 1.1 eV up, which is the classical barrier to capture without light. Any error in HSE06's gap passes into these energies. Stiff modes rule the phonons' mean energy, so the Huang–Rhys factor is a lower bound. In our tests in GaN, this method's emission peaks were 0.15 to 0.9 eV too low.", "By this method an electron also traps itself in the perfect crystal, by perhaps 0.24 eV, so no more than the rest of its depth binds it to the defect."], "on_the_method": {"known_error": "This sort of defect wasn't checked systematically, but donors' levels deeper than 0.1 eV were 0.4 eV from measured ones on average, and anion vacancies' 0.6 eV; formation energies were 0.5 eV off for Schottky and Frenkel pairs, nearly all in halides, and a like calculation of neutral oxygen vacancies was 0.8 eV off."}}, "run_times": {"this_property": ["Our DFT code, r²SCAN single point (36 atoms, 18 k-points): 19 s on 4 vCPUs (AMD EPYC).", "Our DFT code, r²SCAN single point (36 atoms, 80 k-points): 33 s on 16 vCPUs (Intel Xeon).", "Our DFT code, r²SCAN single point with band energies, 3 runs (36 atoms, 18 k-points): from 10 s (bands at 10 k-points) to 27 s (bands at 50 k-points) on 16 vCPUs, summing to 51 s.", "Our DFT code, HSE06 single point with band energies (36 atoms, 36 k-points, bands at 4 k-points): 7.5 min on 32 vCPUs (Intel Xeon).", "Our DFT code, r²SCAN single point with band energies (36 atoms, 36 k-points, bands at 4 k-points): 29 s on 16 vCPUs (Intel Xeon).", "Our DFT code, r²SCAN DFPT Γ-point phonons, permittivity and Born charges with their ground state (36 atoms, 32 k-points, further k-points of its own for the field's response): 3.0 min on 16 vCPUs (AMD EPYC).", "pydefect, finite-size charge corrections, 13 runs: 2 to 9 s each on 4 vCPUs (AMD EPYC), summing to 49 s.", "Its runs, timed or not, include those on the perfect crystal, and any on an element, but not those behind its hull of competing phases."]}}